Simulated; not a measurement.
{"formula": "Ti3B2", "space_group": "P4/mbm", "property": "a calculation that gave no result", "of": {"calculation": "magnetocrystalline anisotropy", "settings": {"functional": "r2SCAN", "self-consistent": false}}, "method": {"name": "magnetocrystalline anisotropy, for the crystal as relaxed in r²SCAN", "program": "dft"}, "notes": ["The remaining notes are on the crystal's structure and ground state.", "r²SCAN can give a metal moments that are too large, or that the real one lacks, and can choose the wrong order."], "structure": {"cell": {"a": 6.048, "c": 3.235}, "sites": [["Ti", "2a", 0, 0, 0], ["Ti", "4h", 0.1791, 0.6791, 0.5], ["B", "4g", 0.3968, 0.8968, 0]], "relaxed_in": "r²SCAN", "starting_structure": "a calculated one from the Open Quantum Materials Database"}, "ground_state": {"method": "r²SCAN", "program": "dft", "energy_above_hull_meV_per_atom": 77, "magnetic_order": "antiferromagnetic"}, "notes_on_the_results": {"notes": ["The anisotropy is not settled, since the spins' response to spin–orbit coupling could not be solved."]}, "run_times": {"this_calculation": ["r²SCAN single point with force-theorem magnetic anisotropy, stopped by an error (20 atoms, 216 k-points, spin-polarised): 36 s on 16 vCPUs (AMD EPYC)."]}}